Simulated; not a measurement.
{"formula": "MgZnHfO4", "space_group": "Imma", "property": "spin–orbit splittings at the band edges", "method": {"name": "r²SCAN with spin–orbit coupling", "program": "dft", "known_error": "In our tests on 11 semiconductors with no atom heavier than tellurium, r²SCAN's split-off energies were typically 5% under the measured ones (in Carrier and Wei, arXiv:cond-mat/0403409), while its gaps are usually too narrow, and its spin splittings have had only one test against measurement (Sakano et al., arXiv:1205.3005)."}, "notes": ["The bands, and so the gap, were made self-consistent with spin–orbit coupling, with no atom moved.", "The crystal has an inversion, which with time reversal keeps every level twofold, so no band's spins are split.", "The remaining notes are on the crystal's structure and ground state.", "The gap in r²SCAN is typically 20 to 30% too narrow, by our tests."], "values": {"r²SCAN_gap_without_the_coupling_eV": 3.91, "r²SCAN_gap_with_the_coupling_eV": 3.91, "valence_top_at": "Γ", "conduction_bottom_at": "Γ", "valence_spin_splitting_meV": 0, "valence_spin_splitting_coefficient_α_eV_Å": 0, "conduction_spin_splitting_meV": 0, "conduction_spin_splitting_coefficient_α_eV_Å": 0}, "structure": {"cell": {"a": 6.004, "b": 6.265, "c": 8.649}, "sites": [["Mg", "4c", 0.25, 0.25, 0.25], ["Zn", "4e", 0, 0.25, 0.6385], ["Hf", "4a", 0, 0, 0], ["O", "8h", 0, 0.0181, 0.2378], ["O", "8i", 0.2317, 0.25, 0.0043]], "relaxed_in": "r²SCAN", "starting_structure": "a calculated one from the Alexandria database"}, "ground_state": {"method": "r²SCAN", "program": "dft", "energy_above_hull_meV_per_atom": 59, "magnetic_order": "none"}, "notes_on_the_results": {"notes": ["Without the coupling, the valence edge at Γ has three levels within 104 meV. With it, the second pair of levels there lies 41 meV lower than the first, and the third 108 meV lower. The closest fit to one threefold level has a split-off energy of 23 meV. That doesn't count as a value, since unrelated levels can fit so small an energy by chance.", "Without the coupling, the conduction edge isn't a threefold level that lies clear of the other bands, so it gets no split-off energy."]}, "run_times": {"this_property": ["r²SCAN+SOC single point with band energies (14 atoms, 4×4×4 k-mesh, with a search for the band edges over many further k-points): 15 s on 16 vCPUs (AMD EPYC)."]}}